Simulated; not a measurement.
{"formula": "Cs3Rb4KCl8", "space_group": "R-3m", "property": "effective masses", "method": {"name": "r²SCAN+rVV10 without spin–orbit coupling or phonons, as the bare bands' conductivity masses, averaged over each edge's carriers at 300 K", "program": "The DFT code and BoltzTraP2 26.3.1", "known_error": "We have no test on bands as narrow as its holes', whose masses depend strongly on the functional, and whose real carriers often hop as small polarons, while in our tests the electrons' masses of 12 semiconductors were 8% off HSE06's."}, "notes": ["A carrier's mass is the harmonic mean over directions.", "The distance to the next band is the least at one k-point, among the states within 0.1 eV of the edge.", "The calculated cell is nearly 4 copies of a smaller one. That folds the bands, so the next band can be the same one, brought from another wavevector.", "The remaining notes are on the crystal's structure and ground state.", "The gap of a halide in r²SCAN+rVV10 is typically 25 to 35% too narrow, by our tests."], "structure": {"cell": {"a": 9.415, "c": 23.108}, "sites": [["Cs", "9d", 0.5, 0, 0.5], ["Rb", "3a", 0, 0, 0], ["Rb", "9e", 0.5, 0, 0], ["K", "3b", 0, 0, 0.5], ["Cl", "6c", 0, 0, 0.2558], ["Cl", "18h", 0.1601, 0.8399, 0.5855]], "relaxed_in": "r²SCAN+rVV10", "starting_structure": "a calculated one from the Alexandria database"}, "values": {"electron_mass_mₑ": 0.44, "electron_density_of_states_mass_mₑ": 0.43, "effective_density_of_conduction_states_at_300_K_per_cm3": 7.1e+18, "distance_to_the_next_conduction_band_eV": 0.55, "hole_mass_mₑ": 5.3, "hole_masses_by_direction_mₑ": {"in the ab plane": 5.2, "along c": 5.6}, "hole_density_of_states_mass_mₑ": 13, "effective_density_of_valence_states_at_300_K_per_cm3": 1.2e+21, "distance_to_the_next_valence_band_eV": 0.0}, "ground_state": {"method": "r²SCAN+rVV10", "program": "dft", "energy_above_hull_meV_per_atom": 29, "magnetic_order": "none"}, "run_times": {"this_property": ["r²SCAN+rVV10 single point with band energies, 5 runs (16 atoms, 16 k-points): from 7 s (bands at 16 k-points) to 71 s (bands at 260 k-points) on 16 vCPUs, summing to 2.6 min.", "r²SCAN+rVV10 single point with band energies (16 atoms, 16 k-points, bands at 3 k-points): 6 s on 4 vCPUs (AMD EPYC).", "BoltzTraP2, band interpolation and Boltzmann transport (16 atoms, 23 bands, 351 irreducible k-points): 12 s on 4 vCPUs (AMD EPYC).", "Together these used 43 vCPU-minutes."]}}